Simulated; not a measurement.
{"material": "amorphous SiO₂/largely crystalline HfO₂ with an oxide layer of 50% Nd and 50% Sc", "family": "dipole layers between amorphous silica and largely crystalline hafnia", "design": {"dopant": "Sc", "codopant": "Nd", "share": 50}, "added_cations_1e14_per_cm2": {"Nd": 3.63, "Sc": 3.63}, "method": "Learned potentials made this structure. NEP89 quenched the two films, and PET-MAD relaxed them, and then, with every mass set to 25 u, melted the middle of the stack at 5000 K, held it at 3200 K for 4.5 ps, cooled it to 1400 K in 9 ps and then to 100 K, and relaxed it. r²SCAN in our DFT code at 500 eV (PAW, Γ point, dipole correction) then relaxed it for up to 12 steps, towards 0.12 eV/Å. Atoms tagged 0 stayed where the potentials put them, and those tagged 2 moved as one body. The undoped stacks' and crystalline oxides' values were calculated beforehand in our DFT code, with the same PAW files. A threshold shift is the vacuum step of a blank, which is the same stack with a layer of HfO₂, less this stack's. The learned potential is poor for open 4f shells, so it melted La in place of Nd, and only the DFT relaxation tells the two apart. There Nd is trivalent, with its 4f electrons held in the core, so their levels are left out of the gap.", "check_against_measurements": "This method missed its check: for six elements, differences between mean shifts were 0.32 V off, where 0.25 was allowed and predicting no change gives 0.44. That supports a large change's direction, and not its size. The other quantities are unchecked. No measured shift was compared for Nd. Measured with Sc alone, in other stacks: −0.05 V for a whole film of its oxide, with fixed charge taken out (Adachi et al., ECS Transactions 11(4), 157, 2007).", "limits": "There is no silicon channel, gate metal or fixed charge, and the layer was put at the interface by hand. The potentials have no explicit long-range electrostatics. PET-MAD's energies favour large dipoles more than r²SCAN's do, so it probably exaggerates differences between layers. The slab's free faces can set its gap. The melt's height is fixed by an assumed volume for each oxide, which the added thickness mostly repeats.", "note": "This is one small glass. Its step scatters from glass to glass by 0.6 to 1.2 V, depending on the layer, so only the mean of many is a prediction. A state's shares are as our DFT code divides it among the atoms, and another division would give other shares.", "caution": "Some of these results are doubtful; see the notes after them.", "zero_of_the_shifts": "The blank only adds HfO₂ to HfO₂, which should shift nothing, yet its vacuum step lies 0.26 ± 0.05 V from that of the stack with no layer, for an unknown cause. So the zero of these shifts is unsure by about that much, and those from the blank were mostly more negative than the measured ones.", "threshold_shift_of_all_cells_V": {"mean": -0.433, "standard_error": 0.063, "cells": 128, "mean_from_the_stack_with_no_layer": -0.168}, "r2SCAN": {"vacuum_step_hafnia_less_silica_eV": -1.245, "slab_gap_eV": 3.68, "highest_filled_state_shares": {"O": 0.93, "Si": 0.01, "Hf": 0.05, "Nd": 0.01, "Sc": 0.0}, "lowest_empty_state_shares": {"O": 0.24, "Si": 0.0, "Hf": 0.14, "Nd": 0.0, "Sc": 0.62}, "threshold_shift_V": -0.183, "largest_force_left_eV_per_angstrom": 0.779, "dopants": {"Nd": {"effective_coordination_number": 5.05, "oxygen_bond_angstrom": 2.367, "share_of_its_oxygens_on_Si": 0.67, "share_of_its_oxygens_on_Hf": 0.28}, "Sc": {"effective_coordination_number": 4.85, "oxygen_bond_angstrom": 2.101, "share_of_its_oxygens_on_Si": 0.47, "share_of_its_oxygens_on_Hf": 0.53}}, "Si_O_Si_bridges": 40, "oxygens_on_one_Si": 16, "O_O_bonds": 0}, "structure_from_the_learned_potentials": {"cell_angstrom": [10.5, 10.5, 29.0], "elements": "O Si Si Si O O O Si O O O Si Si O Si O Si Si Si O Si O O Si O O O Si Si O O O O O Si O O Si O O Si O O O O Si O O Si O O O O Si O Si O O O Si Si O O Si O O O O O O O O O O O O O O O Hf O O O Hf O O O Hf O O Hf O Hf O O O O Hf O O O Hf O O Hf O O Hf Hf Hf O O O Hf O Hf O O O O O Hf Hf Hf Hf O O O Hf Hf O O Hf O O O Hf Hf Hf O Hf O O O Nd O O O Sc O O Sc Nd O Sc O O O O Sc Nd O O Nd", "tags": "00111100000110111001000110100110001110100111110011010100111110001101111012212111111212121221211121122221122121122121221212122111122212221121222111111111111111111111", "positions_angstrom": [[3.377, 3.662, 5.884], [4.443, 4.417, 6.868], [6.993, 6.363, 9.064], [0.846, 0.681, 11.601], [7.631, 6.774, 12.786], [3.506, 5.698, 13.013], [4.053, 10.207, 8.333], [3.452, 9.07, 7.33], [10.32, 10.194, 5.698], [0.429, 7.787, 6.981], [9.6, 4.135, 7.196], [0.983, 9.843, 15.169], [4.862, 9.999, 9.791], [0.727, 4.237, 5.24], [4.749, 2.141, 14.442], [1.501, 9.606, 11.413], [0.782, 8.173, 11.192], [1.226, 7.245, 8.329], [0.24, 4.218, 8.314], [2.087, 1.302, 12.392], [5.361, 7.169, 6.812], [0.87, 9.965, 8.152], [9.397, 2.346, 5.207], [8.708, 6.937, 11.626], [0.752, 1.229, 10.05], [4.699, 8.564, 6.426], [9.813, 8.113, 11.875], [9.644, 3.925, 5.609], [10.428, 0.563, 8.828], [1.826, 7.085, 11.749], [9.014, 0.068, 9.568], [4.219, 6.012, 6.745], [7.773, 5.666, 7.84], [6.551, 6.678, 5.82], [10.393, 4.193, 11.299], [7.095, 1.646, 10.851], [10.176, 3.778, 9.742], [0.819, 9.331, 6.652], [9.974, 0.503, 12.372], [2.749, 7.837, 8.168], [1.814, 3.294, 6.087], [7.896, 7.098, 10.174], [5.639, 2.099, 13.056], [1.844, 9.712, 16.601], [5.756, 1.902, 15.737], [2.558, 5.653, 11.71], [6.019, 4.172, 6.475], [0.948, 5.666, 8.426], [7.633, 0.078, 10.488], [6.443, 10.08, 9.442], [9.992, 1.498, 7.574], [4.895, 3.266, 10.844], [1.41, 1.772, 5.676], [4.654, 4.482, 9.841], [2.364, 9.515, 6.202], [7.235, 5.285, 6.33], [0.439, 0.847, 15.033], [1.489, 4.467, 11.561], [0.53, 7.842, 9.644], [7.061, 2.583, 16.461], [5.61, 1.942, 11.42], [4.112, 3.984, 8.393], [5.928, 7.349, 8.34], [10.37, 1.303, 5.993], [6.084, 5.272, 9.861], [9.814, 3.241, 12.416], [1.483, 3.366, 7.685], [7.476, 9.76, 11.873], [4.414, 8.749, 10.697], [4.603, 0.706, 10.967], [3.617, 5.568, 10.465], [8.346, 4.826, 5.214], [9.955, 8.706, 17.808], [3.409, 5.272, 21.976], [10.408, 0.021, 21.973], [6.808, 6.533, 18.104], [6.907, 7.799, 21.785], [3.793, 9.583, 18.958], [5.3, 3.952, 19.409], [3.293, 7.811, 19.735], [5.15, 7.036, 20.17], [2.142, 9.291, 14.171], [3.315, 6.552, 18.222], [10.409, 3.798, 23.361], [1.614, 6.533, 20.159], [8.657, 2.504, 23.733], [8.63, 1.39, 20.049], [1.658, 1.135, 22.255], [1.728, 1.352, 20.082], [5.157, 7.757, 23.741], [3.409, 3.797, 23.358], [3.378, 1.413, 17.963], [5.16, 1.134, 22.255], [8.618, 3.799, 19.225], [0.479, 3.575, 17.822], [4.746, 9.456, 16.471], [3.407, 2.546, 21.772], [8.671, 10.314, 18.192], [5.201, 1.418, 20.018], [1.662, 4.944, 23.792], [3.408, 0.019, 21.97], [8.658, 6.39, 22.272], [1.657, 2.504, 23.726], [10.446, 6.237, 18.2], [1.708, 5.145, 18.499], [8.658, 10.201, 23.789], [10.409, 5.274, 21.98], [6.993, 7.842, 19.692], [10.407, 9.054, 23.368], [1.866, 10.485, 18.536], [1.871, 6.926, 15.708], [5.158, 2.503, 23.727], [10.401, 2.549, 21.774], [8.446, 5.397, 17.962], [5.159, 4.943, 23.791], [10.286, 7.788, 19.632], [10.399, 7.801, 21.786], [8.656, 7.758, 23.747], [1.47, 8.984, 19.731], [6.907, 2.547, 21.773], [6.874, 4.119, 17.027], [8.658, 1.137, 22.258], [6.913, 2.714, 19.697], [5.16, 6.386, 22.269], [6.91, 3.796, 23.36], [8.708, 9.034, 19.93], [6.623, 9.561, 18.703], [3.287, 4.063, 17.711], [5.172, 0.161, 17.887], [3.408, 9.052, 23.364], [6.91, 5.272, 21.977], [1.659, 10.199, 23.786], [10.456, 2.547, 19.507], [5.157, 10.199, 23.787], [1.656, 7.758, 23.739], [8.66, 4.945, 23.793], [3.579, 8.265, 15.444], [3.576, 2.797, 19.537], [6.908, 9.052, 23.367], [1.814, 3.846, 19.97], [1.658, 6.387, 22.269], [6.909, 0.019, 21.973], [3.406, 7.797, 21.784], [8.598, 6.487, 20.019], [8.591, 0.034, 14.032], [3.724, 0.919, 14.447], [6.962, 1.667, 17.882], [10.21, 8.849, 14.992], [3.278, 10.261, 12.78], [9.075, 5.895, 16.09], [3.912, 3.464, 14.828], [2.949, 5.282, 14.88], [5.461, 7.354, 12.165], [8.307, 2.518, 15.455], [10.475, 7.353, 16.306], [8.112, 10.286, 16.364], [0.002, 0.915, 18.222], [1.178, 4.231, 14.986], [9.64, 5.616, 11.53], [4.971, 5.443, 17.606], [1.94, 2.348, 15.943], [4.461, 6.367, 15.805], [4.514, 8.606, 13.709], [9.453, 4.255, 14.394]]}, "structure_after_r2SCAN": {"cell_angstrom": [10.5, 10.5, 29.0], "elements": "O Si Si Si O O O Si O O O Si Si O Si O Si Si Si O Si O O Si O O O Si Si O O O O O Si O O Si O O Si O O O O Si O O Si O O O O Si O Si O O O Si Si O O Si O O O O O O O O O O O O O O O Hf O O O Hf O O O Hf O O Hf O Hf O O O O Hf O O O Hf O O Hf O O Hf Hf Hf O O O Hf O Hf O O O O O Hf Hf Hf Hf O O O Hf Hf O O Hf O O O Hf Hf Hf O Hf O O O Nd O O O Sc O O Sc Nd O Sc O O O O Sc Nd O O Nd", "tags": "00111100000110111001000110100110001110100111110011010100111110001101111012212111111212121221211121122221122121122121221212122111122212221121222111111111111111111111", "positions_angstrom": [[3.377, 3.662, 5.884], [4.443, 4.417, 6.868], [7.005, 6.376, 9.042], [0.851, 0.667, 11.659], [7.661, 7.1, 12.772], [3.66, 5.608, 12.848], [4.053, 10.207, 8.333], [3.452, 9.07, 7.33], [10.32, 10.194, 5.698], [0.429, 7.787, 6.981], [9.6, 4.135, 7.196], [1.233, 9.414, 14.979], [4.911, 9.989, 9.723], [0.727, 4.237, 5.24], [5.276, 1.876, 14.076], [1.468, 9.613, 11.306], [0.811, 8.163, 11.155], [1.226, 7.245, 8.329], [0.24, 4.218, 8.314], [2.182, 1.223, 12.338], [5.361, 7.169, 6.812], [0.87, 9.965, 8.152], [9.397, 2.346, 5.207], [8.712, 6.994, 11.592], [0.633, 1.234, 10.116], [4.699, 8.564, 6.426], [9.848, 8.147, 11.873], [9.644, 3.925, 5.609], [10.428, 0.563, 8.828], [1.897, 7.119, 11.709], [9.047, -0.08, 9.449], [4.219, 6.012, 6.745], [7.773, 5.666, 7.84], [6.551, 6.678, 5.82], [10.365, 4.253, 11.307], [7.18, 1.646, 10.39], [10.191, 3.796, 9.747], [0.819, 9.331, 6.652], [10.104, 0.508, 12.648], [2.749, 7.837, 8.168], [1.814, 3.294, 6.087], [7.847, 7.153, 10.168], [6.164, 2.074, 12.751], [2.176, 8.997, 16.293], [6.055, 1.282, 15.37], [2.592, 5.67, 11.645], [6.019, 4.172, 6.475], [0.948, 5.666, 8.426], [7.655, 0.036, 10.284], [6.466, 9.922, 9.306], [9.992, 1.498, 7.574], [4.969, 3.286, 10.81], [1.41, 1.772, 5.676], [4.669, 4.49, 9.815], [2.364, 9.515, 6.202], [7.235, 5.285, 6.33], [0.965, 0.501, 15.112], [1.466, 4.538, 11.582], [0.491, 7.811, 9.632], [7.418, 1.566, 16.19], [5.808, 1.954, 11.174], [4.112, 3.984, 8.393], [5.928, 7.349, 8.34], [10.37, 1.303, 5.993], [6.095, 5.297, 9.858], [9.81, 3.262, 12.367], [1.483, 3.366, 7.685], [7.509, 9.82, 11.705], [4.364, 8.832, 10.707], [4.735, 0.761, 10.795], [3.606, 5.589, 10.356], [8.346, 4.826, 5.214], [10.354, 7.884, 17.469], [3.636, 4.242, 21.622], [10.635, -1.008, 21.619], [7.176, 5.53, 17.692], [7.135, 6.77, 21.432], [3.964, 8.596, 18.645], [5.561, 2.983, 19.186], [3.476, 6.83, 19.393], [5.355, 5.979, 19.711], [2.373, 9.061, 13.878], [3.398, 5.666, 17.804], [10.636, 2.768, 23.008], [1.83, 5.512, 19.805], [8.884, 1.475, 23.379], [8.827, 0.384, 19.73], [1.885, 0.105, 21.902], [1.916, 0.371, 19.794], [5.384, 6.727, 23.387], [3.636, 2.767, 23.004], [3.582, 0.513, 17.756], [5.387, 0.104, 21.902], [8.858, 2.875, 19.086], [0.423, 2.785, 17.539], [4.923, 8.952, 16.126], [3.634, 1.516, 21.418], [8.889, 9.323, 17.871], [5.428, 0.418, 19.702], [1.889, 3.915, 23.438], [3.635, -1.011, 21.616], [8.885, 5.36, 21.919], [1.885, 1.474, 23.372], [10.746, 5.438, 17.763], [1.872, 4.162, 18.105], [8.886, 9.171, 23.436], [10.636, 4.244, 21.626], [7.254, 6.764, 19.326], [10.634, 8.024, 23.014], [2.018, 9.551, 18.272], [2.048, 6.414, 15.219], [5.385, 1.474, 23.374], [10.628, 1.52, 21.42], [8.861, 4.368, 17.559], [5.386, 3.914, 23.437], [10.548, 6.836, 19.274], [10.626, 6.771, 21.433], [8.883, 6.728, 23.394], [1.706, 8.022, 19.478], [7.134, 1.518, 21.419], [7.457, 3.065, 16.777], [8.885, 0.108, 21.904], [7.179, 1.794, 19.372], [5.388, 5.356, 21.915], [7.137, 2.767, 23.007], [8.931, 8.021, 19.53], [6.805, 8.5, 18.441], [3.599, 3.159, 17.5], [5.41, -0.77, 17.807], [3.636, 8.023, 23.011], [7.137, 4.243, 21.624], [1.887, 9.17, 23.432], [10.617, 1.604, 19.201], [5.384, 9.17, 23.433], [1.883, 6.728, 23.386], [8.887, 3.916, 23.44], [3.734, 7.805, 15.109], [3.82, 1.893, 19.279], [7.136, 8.022, 23.013], [1.984, 2.848, 19.579], [1.886, 5.357, 21.916], [7.136, -1.01, 21.619], [3.633, 6.768, 21.43], [8.902, 5.497, 19.69], [8.629, -0.89, 13.821], [4.196, 0.712, 13.877], [7.174, 0.648, 17.583], [10.488, 8.415, 14.736], [3.413, 10.047, 12.443], [9.517, 4.813, 15.675], [4.52, 3.17, 14.662], [3.235, 4.795, 14.648], [5.52, 7.196, 11.892], [8.637, 1.23, 15.232], [10.67, 6.577, 15.848], [8.194, 9.125, 16.107], [0.178, 0.003, 17.932], [1.814, 3.508, 15.197], [9.566, 5.662, 11.411], [5.164, 4.792, 17.284], [2.902, 1.584, 15.729], [4.68, 5.896, 15.617], [4.682, 8.346, 13.457], [10.252, 2.686, 14.506]]}, "notes_on_the_results": {"known_limit": "Where our DFT code holds a lanthanide's 4f shell in the core, it uses pslibrary's PAW files with an added f projector. That projector was set by agreement with VASP, so a repeat in VASP isn't wholly independent. "}, "run_times": ["melt and quench of 2 cells with the learned potential PET-MAD, 64 runs (164 atoms): 2,202 to 6,378 s each on 4 vCPUs (AMD EPYC, Intel Xeon).", "r²SCAN relaxation in our DFT code, 128 runs (164 atoms): 132 to 704 s each on 16 vCPUs (AMD EPYC, Intel Xeon).", "HSE06 single point in our DFT code, 4 runs (164 atoms): 435 to 778 s each on 16 vCPUs (AMD EPYC)."]}